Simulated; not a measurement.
{"formula": "V5O9", "space_group": "P-1", "property": "magnetic ground state among collinear orders", "method": {"name": "r²SCAN", "program": "dft", "known_error": "On oxides and halides that come out as metals without a U in our tests, it told rightly whether a magnet has a net moment or is an antiferromagnet in 25 of 44, and gave moments to 32 of 38 that have no magnetic order."}, "notes": ["The moments are spins alone, and a site's is that within a sphere whose radius is about 0.4 of its atom's shortest bond.", "A label such as V1 counts that element's sites, in the structure's order.", "The polarisation is averaged over about 0.1 eV.", "Without a U, r²SCAN can turn an insulating oxide or halide with moments into a metal.", "r²SCAN can give a metal moments that are too large, or that the real one lacks, and can choose the wrong order."], "caution": "Some of these results are doubtful; see the notes after them.", "structure": {"cell": {"a": 5.484, "b": 6.984, "c": 8.364, "alpha": 69.44, "beta": 74.99, "gamma": 70.58}, "sites": [["V", "1a", 0, 0, 0], ["V", "1c", 0, 0.5, 0], ["V", "2i", 0.2769, 0.1786, 0.5766], ["V", "2i", 0.28, 0.677, 0.5785], ["V", "2i", 0.3424, 0.666, 0.2016], ["V", "2i", 0.3502, 0.1569, 0.205], ["O", "2i", 0.0274, 0.6863, 0.7593], ["O", "2i", 0.059, 0.705, 0.419], ["O", "2i", 0.0894, 0.6921, 0.0788], ["O", "2i", 0.2581, 0.9654, 0.1392], ["O", "2i", 0.2853, 0.9918, 0.7999], ["O", "2i", 0.312, 0.9694, 0.46], ["O", "2i", 0.375, 0.3478, 0.9779], ["O", "2i", 0.4068, 0.3507, 0.3234], ["O", "2i", 0.4197, 0.3656, 0.6337]], "relaxed_in": "r²SCAN", "starting_structure": "a measured one from the Crystallography Open Database"}, "values": {"magnetic_order": "ferromagnetic", "kind_of_order_is_decided_in_this_method": true, "net_moment_μB_per_formula_unit": 7.0, "magnetisation_T": 0.58, "site_moments_μB": {"V1": 1.26, "V2": 1.29, "V3": 0.89, "V4": 1.09, "V5": 1.12, "V6": 1.2, "O1": -0.11, "O2": -0.08, "O3": -0.08, "O4": -0.1, "O5": -0.06, "O7": -0.09}, "spin_polarisation_at_fermi_level_percent": 100, "whole_band_gap_of_the_insulating_spin_eV": 3.33, "list_of_orders": [{"order": "parallel spins", "energy_meV_per_magnetic_atom": 0}, {"order": "spins opposed in all of the V3–V4 pairs at 2.77 Å, none of the V3–V6 pairs at 2.96 Å, none of the V4–V5 pairs at 3.00 Å, none of the V2–V4 pairs at 3.42 Å, none of the V4–V6 pairs at 3.48 Å and none of the V2–V5 pairs at 3.55 Å", "energy_meV_per_magnetic_atom": 20}, {"order": "spins opposed in none of the V3–V4 pairs at 2.77 Å, all of the V3–V6 pairs at 2.96 Å, none of the V4–V5 pairs at 3.00 Å, none of the V2–V4 pairs at 3.42 Å, none of the V4–V6 pairs at 3.48 Å and none of the V2–V5 pairs at 3.55 Å", "energy_meV_per_magnetic_atom": 30}]}, "ground_state": {"method": "r²SCAN", "program": "dft", "energy_above_hull_meV_per_atom": 0}, "notes_on_the_results": {"notes": ["By their coarse meshes of k-points, the list's energies can be several meV off.", "This is the lowest state found from 48 collinear starts. The list's distances and energies, per V, are from rougher runs with fewer k-points, on the structure relaxed from parallel spins. With the two compared states relaxed and with the full k-points, the best other state lies 17.5 meV per V higher. The list leaves out further states, from +45 up.", "It is a half-metal, with its gap in the minority spin."]}}